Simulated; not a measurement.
{"reaction": "BCl2(OMe) → BCl(OMe) + Cl", "what": "Loss of Cl from dichloro(methoxy)borane as a radical, in the gas", "ligands": {"OMe": "methoxo"}, "about": "Each species is calculated as one uncharged molecule in vacuum, in its lowest form found, whatever its form in a real solid, liquid or vapour. Molecules are chosen to fill series, and some have never been made.", "series": ["Loss of Cl from MCl2(OMe) as a radical, in the gas", "Loss of X from B(OMe)X2 as a radical, in the gas", "Loss of Cl from BCl2Z as a radical, in the gas"], "method": {"program": "The DFT code, in Gaussian basis sets, with all electrons and scalar relativity (X2C).", "structures": "Shapes, conformers and spins were searched with the learned potential OrbMol-v2. The lowest few of each spin were then relaxed in PBE0-D3(BJ), which also gave the harmonic vibrations. That used x2c-TZVPPall on C and H, and the energies' basis on other atoms.", "energies": "Single points on those structures, each with a search for lower electronic states, in x2c-TZVPPall (quadruple zeta from K on) with added diffuse functions, and with no counterpoise correction. Open shells are unrestricted, and so is a singlet where that lowers it. Each species has the spin that is lowest in ωB97M-V, which is the main method. ωB97M(2) is a double hybrid.", "CCSD(T)": "On restricted Hartree–Fock orbitals, in x2c-TZVPPall, plus MP2's change on going to x2c-QZVPPall with added diffuse functions. Hf to Hg instead have cc-pwCVTZ-PP and cc-pwCVQZ-PP, with core potentials. The valence is correlated, with any shells just under it, and the rest is frozen. It isn't extrapolated to a complete basis.", "thermal_terms": "An ideal gas at 1 bar, of rigid rotors with PBE0-D3(BJ)'s unscaled harmonic vibrations. The entropy of modes under about 100 cm⁻¹ is damped by Grimme's formula. Only one conformer counts, so entropies and free energies of floppy molecules are rough. All the methods share these terms, and the spin–orbit shift.", "charges_and_bond_orders": "Intrinsic charges and spin populations come from the DFT code's own form of intrinsic atomic orbitals, and bond orders are Wiberg–Mayer indices in similar orbitals.", "spin_orbit_coupling": "Only degenerate radicals' first-order lowering is counted, from their PBE0 orbitals, or for a free atom from the DFT code's built-in PBE atom."}, "check_against_measurements": "This reaction counts as unchecked, as the check had too few cases like it. On 36 measured main-group bond enthalpies (nearly all to H, halogens or alkyls, and none of them to Ga or In), ωB97M-V is off by a mean of 10 kJ/mol (3.1%), and passes the marks that were set beforehand.", "check_of_the_search": "Of 139 random reactions that were searched again, with 2.5 times the effort and other random starts, 0 of 263 species and 2 of 32 saddles came out over 4 kJ/mol lower. The largest fall in a barrier was 41 kJ/mol (13%). The reaction enthalpies moved by a mean of 0.1 kJ/mol (0.04%). That leaves out 1 whose repeat hadn't ended.", "products_less_reactants": {"enthalpy_at_298_K_kJ_per_mol": {"ωB97M-V": 511.1, "PBE0-D3(BJ)": 494.8, "r²SCAN-D4": 489.7, "ωB97M(2)": 504.3, "CCSD(T)": 496.3}, "agreement": "The 5 values agree on its sign. They span 21 kJ/mol, or 4% of ωB97M-V's.", "its_parts_kJ_per_mol": {"ωB97M-V electronic energy": 519.7, "spin–orbit shift": -3.7, "PBE0-D3(BJ) zero-point energy": -8.8, "heating to 298 K": 3.8}, "PBE0-D3(BJ)_entropy_at_298_K_J_per_mol_K": 139, "ωB97M-V_Gibbs_energy_at_1_bar_kJ_per_mol": {"298 K": 470, "500 K": 441, "700 K": 412}, "D3(BJ)_dispersion's_part_of_PBE0's_value_kJ_per_mol": 5.9}, "the_broken_bond_in_PBE0-D3(BJ)": {"ligand": "Cl", "distances_Å": {"B–Cl": 1.762}, "bond_order": 1.13, "relaxed_force_constant_N_per_m": 328, "ligand's_intrinsic_charge_e": -0.12, "ligand's_Bader_charge_e": -0.71, "electronic_energy_to_part_the_unrelaxed_fragments_kJ_per_mol": 506, "their_relaxation_afterwards_kJ_per_mol": {"the rest": -4, "the ligand": 0}}, "ceilings_on_the_rate": {"method": "A rough ceiling, as no path was searched: the equilibrium constant, times the rate at which the two products would rejoin if every collision of hard spheres 5 Å across did so, and at most kT/h. A barrier to rejoining, a change of spin or the need to line up makes the real rate lower, perhaps by powers of ten. It's the forward rate alone, in the high-pressure limit, so a small molecule at a reactor's pressure can be far slower, and a surface far faster. The rates aren't checked against measurements, and an error of 10 kJ/mol changes one 8-fold at 300 °C. The methods share their entropies, whose error can be tenfold too, and isn't in the spread.", "200 °C": {"log10_of_the_rate_per_s": {"ωB97M-V": -39.2, "PBE0-D3(BJ)": -37.4, "r²SCAN-D4": -36.8, "ωB97M(2)": -38.4, "CCSD(T)": -37.6}, "spread_across_methods_in_powers_of_ten": 2.4, "in_ωB97M-V": {"set_by": "the products' parting", "ΔH_kJ_per_mol": 512, "log10_of_the_prefactor_of_exp(−ΔH/RT)_per_s": 17.3}}, "300 °C": {"log10_of_the_rate_per_s": {"ωB97M-V": -29.4, "PBE0-D3(BJ)": -27.9, "r²SCAN-D4": -27.4, "ωB97M(2)": -28.7, "CCSD(T)": -28.0}, "spread_across_methods_in_powers_of_ten": 1.9, "in_ωB97M-V": {"set_by": "the products' parting", "ΔH_kJ_per_mol": 512, "log10_of_the_prefactor_of_exp(−ΔH/RT)_per_s": 17.3}}, "400 °C": {"log10_of_the_rate_per_s": {"ωB97M-V": -22.5, "PBE0-D3(BJ)": -21.2, "r²SCAN-D4": -20.8, "ωB97M(2)": -21.9, "CCSD(T)": -21.3}, "spread_across_methods_in_powers_of_ten": 1.7, "in_ωB97M-V": {"set_by": "the products' parting", "ΔH_kJ_per_mol": 512, "log10_of_the_prefactor_of_exp(−ΔH/RT)_per_s": 17.3}}}, "species": [{"species": "BCl2(OMe)", "name": "dichloro(methoxy)borane", "formula": "CH3BCl2O", "spin": "singlet", "starts_relaxed": {"by the learned potential": 24, "by DFT, until clearly higher": 3}, "in_PBE0-D3(BJ)": {"bonds_to_the_centre": [{"ligand": "Cl", "count": 1, "distances_Å": {"B–Cl": 1.762}, "bond_order": 1.13, "relaxed_force_constant_N_per_m": 328, "ligand's_intrinsic_charge_e": -0.12}, {"ligand": "Cl", "count": 1, "distances_Å": {"B–Cl": 1.751}, "bond_order": 1.16, "relaxed_force_constant_N_per_m": 352, "ligand's_intrinsic_charge_e": -0.09}, {"ligand": "OMe", "count": 1, "distances_Å": {"B–O": 1.332}, "bond_order": 1.2, "relaxed_force_constant_N_per_m": 689, "ligand's_intrinsic_charge_e": -0.14}], "angles_degrees": {"Cl–B–Cl": [119], "Cl–B–O": [118, 122]}, "centre's_charge_e": {"intrinsic": 0.35, "Bader": 2.18}, "dipole_moment_D": 2.35, "highest_filled_level_eV": -8.94, "orbital_gap_eV": 8.55, "zero_point_energy_kJ_per_mol": 130.4, "entropy_at_298_K_J_per_mol_K": 334, "strongest_harmonic_infrared_bands_[cm⁻¹,km/mol]": [[979, 396], [1037, 29], [1384, 443], [1509, 131], [3060, 31]], "atoms_Å": "B 0.000 0.000 0.000; Cl -1.330 0.581 -0.998; Cl 1.635 0.502 -0.376; C -1.466 -1.287 1.441; O -0.189 -0.813 1.038; H -1.931 -1.864 0.641; H -1.308 -1.924 2.309; H -2.118 -0.456 1.708"}}, {"species": "BCl(OMe)", "name": "chloro(methoxo)boron", "formula": "CH3BClO", "spin": "doublet", "⟨S²⟩_in_ωB97M-V": 0.752, "starts_relaxed": {"by the learned potential": 32, "by DFT, until clearly higher": 4}, "in_PBE0-D3(BJ)": {"bonds_to_the_centre": [{"ligand": "Cl", "count": 1, "distances_Å": {"B–Cl": 1.744}, "bond_order": 1.26, "relaxed_force_constant_N_per_m": 335, "ligand's_intrinsic_charge_e": -0.07}, {"ligand": "OMe", "count": 1, "distances_Å": {"B–O": 1.323}, "bond_order": 1.3, "relaxed_force_constant_N_per_m": 713, "ligand's_intrinsic_charge_e": -0.13}], "angles_degrees": {"Cl–B–O": [122]}, "centre's_charge_e": {"intrinsic": 0.2, "Bader": 1.52}, "centre's_intrinsic_spin_population": 0.88, "dipole_moment_D": 2.51, "highest_filled_level_eV": -6.03, "orbital_gap_eV": 4.37, "zero_point_energy_kJ_per_mol": 121.7, "entropy_at_298_K_J_per_mol_K": 308, "strongest_harmonic_infrared_bands_[cm⁻¹,km/mol]": [[824, 121], [1184, 33], [1396, 407], [1512, 148], [3057, 45]], "atoms_Å": "B 0.000 0.000 0.000; Cl -1.312 0.342 -1.097; C 0.896 -0.981 2.012; O -0.167 -0.697 1.112; H 0.991 -2.063 2.098; H 1.835 -0.554 1.659; H 0.641 -0.563 2.985"}}, {"species": "Cl", "name": "chlorine atom", "formula": "Cl", "smiles": "[Cl]", "spin": "doublet", "⟨S²⟩_in_ωB97M-V": 0.752}], "run_times": ["search over shapes, conformers and spins, with the learned potential OrbMol-v2, 2 runs (7 to 8 atoms): 30 to 35 s each on 4 vCPUs (AMD EPYC).", "PBE0-D3(BJ) relaxations and vibrations, in the DFT code, 3 runs (1 to 8 atoms): 5 to 299 s each on 4 vCPUs (AMD EPYC, Intel Xeon).", "single points in four functionals, with PBE0's charges and bond orders, in the DFT code, 3 runs (1 to 8 atoms): 7 to 50 s each on 4 vCPUs (AMD EPYC, Intel Xeon).", "CCSD(T) in a triple-zeta basis, and MP2 in a quadruple-zeta one, in the DFT code, 2 runs (7 to 8 atoms): 30 to 34 s each on 8 vCPUs (AMD EPYC).", "CCSD(T) in a triple-zeta basis, and MP2 in a quadruple-zeta one, in the DFT code (1 atoms): 4 s on 4 vCPUs (AMD EPYC).", "PBE0-D3(BJ) single points of the two unrelaxed fragments, in the DFT code (7 atoms): 6 s on 4 vCPUs (AMD EPYC)."]}